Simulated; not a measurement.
{"formula": "PtSi64", "space_group": "R-3m", "property": "band gap under pressure", "method": {"name": "r²SCAN, from cells of slightly less and more volume with the shape and atoms relaxed, at 0 K", "program": "dft", "known_error": "In our tests of r²SCAN on nine mostly stiff crystals without moments, the gap's dE/d ln V was on average 1.0 eV from the measured one and its dE/dP 7 meV per GPa, though a soft crystal's error per GPa can be many times that."}, "notes": ["The slopes leave out spin–orbit coupling, which can change them.", "The remaining notes are on the crystal's structure and ground state.", "In an intermetallic compound, boride, carbide or silicide of a transition metal, the gap in r²SCAN can be too wide as well as too narrow."], "structure": {"cell": {"a": 15.456, "c": 18.919}, "sites": [["Pt", "3a", 0, 0, 0], ["Si", "6c", 0, 0, 0.1847], ["Si", "6c", 0, 0, 0.3102], ["Si", "18h", 0.0829, 0.9171, 0.3534], ["Si", "18h", 0.0829, 0.9171, 0.4784], ["Si", "18h", 0.0846, 0.9154, 0.8534], ["Si", "18h", 0.0884, 0.9116, 0.9777], ["Si", "18h", 0.1648, 0.8352, 0.6425], ["Si", "18h", 0.1666, 0.8334, 0.5182], ["Si", "36i", 0.0002, 0.2499, 0.3133], ["Si", "36i", 0.0005, 0.2507, 0.8113]], "relaxed_in": "r²SCAN", "starting_structure": "a calculated one from the Open Quantum Materials Database"}, "values": {"gap_slope_with_pressure_meV_per_GPa": -13.5, "gap_slope_with_log_volume_eV": 1.31, "least_direct_gap_slope_with_log_volume_eV": null, "hydrostatic_bulk_modulus_GPa": 97.1}, "ground_state": {"method": "r²SCAN", "program": "dft", "energy_above_hull_meV_per_atom": 38, "band_gap_eV": 0.52, "band_gap_with_spin_orbit_eV": 0.5, "magnetic_order": "none"}, "notes_on_the_results": {"notes": ["With 2% less and more volume (steps of 0.02 in ln V), and the shape and atoms relaxed, the pressure changes by +2.02 and −1.86 GPa, which is a bulk modulus of 97.1 GPa. Each 1% of volume changes a by 0.33% and c by 0.34%.", "The r²SCAN gap changes by −26 meV when squeezed and by +26 meV when stretched, so dE/d ln V is 1.31 eV and dE/dP is −13.5 meV per GPa.", "The least direct gap is given no slope, since the cell folds the bands of a smaller one."]}, "run_times": {"this_property": ["r²SCAN relaxation in a fixed cell, 5 runs (65 atoms, 32 k-points): from 22 s (3 steps) to 36 s (4 steps) on 16 vCPUs (AMD EPYC), summing to 2.4 min.", "r²SCAN single point with band energies, 3 runs (65 atoms, 3×3×3 k-mesh, bands at 33 k-points): 36 to 41 s each on 16 vCPUs (AMD EPYC), summing to 1.9 min.", "Together these used 68 vCPU-minutes."]}}